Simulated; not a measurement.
{"formula": "CuSF", "space_group": "P-1", "property": "plasma frequency and Fermi velocity", "method": {"name": "r²SCAN", "program": "The DFT code and BoltzTraP2 26.3.1", "known_error": "In our tests on 28 metals, its plasma frequencies missed the measured ones by 13% in the median and were mostly too high, most of all in the magnets Fe and FeSn, at 1.7 and 2.6 times the measured."}, "notes": ["BoltzTraP2 interpolated the bands from 642 irreducible k-points. The sums over the Fermi surface are at 300 K, without spin–orbit coupling. The plasma frequency is Drude's, unscreened. All electrons are taken to have one mean free path λ, which isn't calculated. Correlations that make electrons heavier are left out.", "These are the figures of the magnetic order that is given, and can change much with that order.", "The remaining notes are on the crystal's structure and ground state.", "Without a U, r²SCAN can turn an insulating oxide or halide with moments into a metal."], "caution": "The crystal's structure or ground state is in some doubt; see the notes after the results.", "values": {"plasma_frequency_eV": 2.7, "rms_fermi_velocity_1e5_m_per_s": 4.05, "resistivity_times_mean_free_path_1e-16_ohm_m2": 29.7, "lowest_plasma_frequency_eV": 1.44, "highest_plasma_frequency_eV": 3.35, "resistivity_times_mean_free_path_along_best_axis_1e-16_ohm_m2": 20.2, "resistivity_times_mean_free_path_along_worst_axis_1e-16_ohm_m2": 77.6}, "structure": {"cell": {"a": 3.41, "b": 4.506, "c": 5.561, "alpha": 97.31, "beta": 94.57, "gamma": 90.08}, "sites": [["Cu", "1a", 0, 0, 0], ["Cu", "1h", 0.5, 0.5, 0.5], ["S", "2i", 0.0115, 0.1886, 0.6207], ["F", "2i", 0.4058, 0.2657, 0.1381]], "relaxed_in": "r²SCAN", "starting_structure": "a calculated one from the Open Quantum Materials Database"}, "ground_state": {"method": "r²SCAN", "program": "dft", "energy_above_hull_meV_per_atom": 50, "magnetic_order": "antiferromagnetic"}, "notes_on_the_results": {"notes": ["The plasma frequency is 3.35 eV at 10° from [1−10], 2.93 at 27° from [110] and 1.44 at 7° from the normal to the ab plane, with a root mean square of 2.70. On their own k-mesh, these sums have 0.24 states per eV and atom at the Fermi level.", "The resistivity times λ is 20.2 × 10⁻¹⁶ Ω m² at 16° from [1−10], 25.9 at 23° from a and 77.6 at 8° from the normal to the ab plane, with a harmonic mean of 29.7.", "The remaining notes are on the crystal's structure and ground state.", "The crystal's relaxation began in space group P2/m with 6 atoms in the primitive cell, and didn't keep that symmetry.", "DFT often gives a metal weak moments that the real one lacks, so this one's may not be real."]}, "run_times": {"this_property": ["r²SCAN single point with band energies, 4 runs (12 atoms, 576 k-points, spin-polarised): from 88 s (bands at 222 k-points) to 1.9 min (bands at 321 k-points) on 16 vCPUs (Intel Xeon), summing to 6.5 min.", "BoltzTraP2, band interpolation and Boltzmann transport, 2 runs (12 atoms, 10 bands): 8 s (222 irreducible k-points) and 8 s (642 irreducible k-points) on 4 vCPUs (AMD EPYC).", "Together these used 1.8 vCPU-hours."]}}